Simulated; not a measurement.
{"formula": "GdFe3(BO3)4", "space_group": "R32", "property": "the elastic constants, and the bulk, shear and Young's moduli, in HSE06", "method": {"name": "small strains in HSE06, starting from the crystal as relaxed in HSE06", "program": "dft", "run_in": "HSE06", "as_run": ["The DFT code strained the relaxed crystal in HSE06. Its stresses aren't corrected for its coarse k-mesh, since we make no such correction for a magnetic insulator."], "by_quantity": ["bulk modulus: HSE06, Hill's mean"], "in_general": "The crystal is relaxed in HSE06, with D3 dispersion if its ground state is in HSE06+D3 or has layers, chains or molecules, and strained slightly along each independent direction, in its magnetic order. Each cell's atoms are relaxed on a coarse k-mesh, and r²SCAN's change of stress on a fine one corrects for that, except in magnetic, correlated or nearly gapless insulators. The moduli are Hill's means at 0 K. The DFT code relaxes the crystal and each strained cell's atoms, and gives the stresses. Our own scripts combine them and fit the constants."}, "notes": ["The DFT code strained the relaxed crystal in HSE06. Its stresses aren't corrected for its coarse k-mesh, since we make no such correction for a magnetic insulator."], "values": {"bulk_modulus_in_HSE06_in_GPa": 182, "shear_modulus_in_HSE06_in_GPa": 61, "Young's_modulus_in_HSE06_in_GPa": 165}, "structure": {"cell": {"a": 9.551, "c": 7.61}, "sites": [["Gd", "3a", 0, 0, 0], ["Fe", "9d", 0.5489, 0, 0], ["B", "3b", 0, 0, 0.5], ["B", "9e", 0.4488, 0, 0.5], ["O", "9e", 0.5923, 0, 0.5], ["O", "9e", 0.856, 0, 0.5], ["O", "18f", 0.0241, 0.2116, 0.1828]], "relaxed_in": "HSE06", "starting_structure": "a measured one from the Crystallography Open Database"}, "notes_on_the_results": {"notes": ["Elastic constants in GPa (atoms relaxed under strains of about 1%, x along a and y in the plane of a and b): C₁₁ = 341, C₁₂ = 189, C₁₃ = 109, C₃₃ = 217, C₄₄ = 51.1, C₁₄ = 26.2.", "A polycrystal, by Hill's mean: bulk modulus 182 GPa, shear modulus 61.3 GPa, Young's modulus 165 GPa, Poisson's ratio 0.35."]}, "run_times": {"this_calculation": ["HSE06 relaxation in a fixed cell for the elastic constants, 5 runs (40 atoms, 3×3×3 k-mesh, spin-polarised): from 1.8 min to 2.6 min (both of those: 6 steps) on 32 vCPUs, summing to 11 min."]}}